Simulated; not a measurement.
{"material": "amorphous La₂Si₂O₇ on Si", "family": "amorphous insulators on silicon, germanium and other cubic channels", "design": {"channel": "Si", "host": "Si", "guest": "La", "share": 0.5, "nitrogen": 0}, "what": "one periodic stack of amorphous La₂Si₂O₇ and Si(001), with two interfaces", "formula": "La20O86Si108", "method": "A stack is periodic, with two abrupt interfaces on Si(001), and has no native oxide, interlayer, hydrogen or fixed charge. The insulator has just enough extra anions to take the electrons of the faces' cut bonds. The insulator was melted and quenched between the faces by the learned potential PET-MAD, with every mass set to 25 u, under restraints that keep the channel whole, its back bonds free of anions, the anions apart and the film unpolarised. Then r²SCAN relaxed it for up to about eight steps at one k-point, with the channel's inner planes held, and lined up the two sides by the potentials at their atoms. The insulator's edges are medians over 6 cells of the glass alone, which PET-MAD quenched and r²SCAN relaxed. They are from PBE0 with 1/ε∞ of exact exchange, in one snapshot of PET-MAD's zero-point and 300 K vibrations. The channel's edges are HSE06's at r²SCAN's lattice, with the valence edge raised as spin–orbit coupling raises r²SCAN's. The code is our DFT code, but for the channel's lattice and spin–orbit shift and the glass's ε∞, which are VASP's.", "check_against_measurements": {"summary": "This method failed its check, against internal photoemission from one group on 12 channels and photoemission from seven groups on silicon. Between channels, a change in the insulator's conduction edge over the channel's valence edge was 0.68 eV off (root mean square), where 0.5 was allowed and predicting no change gives 0.70. A change of insulator was 0.69 eV off for electrons, against 0.64, and 0.87 for holes, against 0.92. Without silica, both were about twice as far off as predicting no change. Against internal photoemission, the conduction edges of insulators other than silica lay 0.5 eV too low on silicon, on average, and 0.5 eV too high on germanium. Barriers for holes were 0.7 eV too high on average, and Al₂O₃'s and HfO₂'s on silicon 0.9 to 2.3 eV too high. Nine of the alloy channels weren't compared, SiGe among them. The channel's gap, which the barrier for electrons subtracts, is unchecked, as are the density, the permittivity and the bonds.", "properties": {}}, "caveats": ["The potential feels no long-range field, and it sets where the ions near the interface end up, and so the interface's dipole. Melting eight pairs again in r²SCAN moved their mean barriers by up to 0.7 eV, and the standard errors leave that out.", "A stack has a gap if r²SCAN gives it over 0.3 eV at its one k-point. The others are averaged in, and the mean is unsound if they are the majority.", "By our own rule, a cell is partly crystallised if its cations' strongest Bragg peak is over half a perfect crystal's. Glassy ones have 0.15 to 0.4 of it, and some lie between.", "The hybrid's gaps of these glasses can miss those of real films by about 2 eV either way. Silica's is 9.9 eV against a measured 8.9 (Afanas'ev and Stesmans, 2000)."], "against_photoemission": "This very pair wasn't compared. In the check's AlLaO₃ on Si, the insulator's conduction edge over the channel's valence edge is within 0.1 eV of one group's measured value, and the barrier for holes is 0.36 eV above what follows from that group's gap of the insulator. In the check's Si₀.₆Hf₀.₄O₂ on Si, the insulator's conduction edge over the channel's valence edge is 0.28 eV above one group's measured value, and the barrier for holes is 1.22 eV above one group's measured value. In the check's LaLuO₃ on Si, the insulator's conduction edge over the channel's valence edge is 0.12 eV below one group's measured value, and the barrier for holes is 0.21 eV above what follows from that group's gap of the insulator. In the check's LaScO₃ on Si, the insulator's conduction edge over the channel's valence edge is 0.18 eV below one group's measured value, and the barrier for holes is within 0.1 eV of what follows from that group's gap of the insulator. In the check's SiO₂ on Si, the insulator's conduction edge over the channel's valence edge is 0.11 eV below the median of 3 series of measurements (whose values span 0.2 eV), and the barrier for holes is 1.13 eV above the median of 5 series of measurements (whose values span 0.5 eV). This design may miss by another amount.", "this_stack": {"electron_barrier_ev": 1.884, "hole_barrier_ev": 3.751, "r2scan_gap_at_one_k_point_ev": 0.993}, "mean_of_all_stacks": {"electron_barrier_ev": 2.336, "hole_barrier_ev": 3.301, "percent_with_a_gap": 80.0}, "partly_crystallised": false, "strongest_bragg_peak_of_the_cations": 0.238, "mean_atom_of_the_channel_faces": {"bonds_to_insulator_anions": 2.125, "bonds_to_insulator_cations": 0.062, "bonds_along_the_face": 0.0, "share_with_under_four_bonds": 0.0}, "largest_force_left_ev_angstrom": 0.148, "quench_ps": 13.8, "structure_from_learned_potential": {"lattice_angstrom": [[10.88, 0.0, 0.0], [0.0, 10.88, 0.0], [0.0, 0.0, 30.843]], "sites_fractional": [["Si", 0.0283, 0.0421, 0.4361], ["Si", 0.2367, 0.2798, 0.4511], ["Si", 0.0164, 0.5296, 0.4455], ["Si", 0.2442, 0.7223, 0.4402], ["Si", 0.5306, 0.0375, 0.4428], ["Si", 0.7473, 0.2345, 0.4434], ["Si", 0.4851, 0.4627, 0.4459], ["Si", 0.7199, 0.7161, 0.4448], ["Si", 0.1201, 0.3842, 0.399], ["Si", 0.3695, 0.1393, 0.4043], ["Si", 0.1321, 0.8762, 0.4], ["Si", 0.3825, 0.6113, 0.398], ["Si", 0.6296, 0.3699, 0.3991], ["Si", 0.8775, 0.1317, 0.3936], ["Si", 0.6251, 0.8753, 0.4018], ["Si", 0.8705, 0.6259, 0.3989], ["Si", 0.0021, 0.2579, 0.3522], ["Si", 0.2571, 0.0044, 0.3559], ["Si", 0.9999, 0.7535, 0.3548], ["Si", 0.2498, 0.4994, 0.353], ["Si", 0.4987, 0.2492, 0.3548], ["Si", 0.7499, 0.9972, 0.354], ["Si", 0.5001, 0.7507, 0.3551], ["Si", 0.75, 0.4982, 0.3539], ["Si", 0.125, 0.125, 0.3086], ["Si", 0.375, 0.375, 0.3086], ["Si", 0.125, 0.625, 0.3086], ["Si", 0.375, 0.875, 0.3086], ["Si", 0.625, 0.125, 0.3086], ["Si", 0.875, 0.375, 0.3086], ["Si", 0.625, 0.625, 0.3086], ["Si", 0.875, 0.875, 0.3086], ["Si", 0.0, 0.0, 0.2646], ["Si", 0.25, 0.25, 0.2646], ["Si", 0.0, 0.5, 0.2646], ["Si", 0.25, 0.75, 0.2646], ["Si", 0.5, 0.0, 0.2646], ["Si", 0.75, 0.25, 0.2646], ["Si", 0.5, 0.5, 0.2646], ["Si", 0.75, 0.75, 0.2646], ["Si", 0.125, 0.375, 0.2205], ["Si", 0.375, 0.125, 0.2205], ["Si", 0.125, 0.875, 0.2205], ["Si", 0.375, 0.625, 0.2205], ["Si", 0.625, 0.375, 0.2205], ["Si", 0.875, 0.125, 0.2205], ["Si", 0.625, 0.875, 0.2205], ["Si", 0.875, 0.625, 0.2205], ["Si", 0.0, 0.25, 0.1764], ["Si", 0.25, 0.0, 0.1764], ["Si", 0.0, 0.75, 0.1764], ["Si", 0.25, 0.5, 0.1764], ["Si", 0.5, 0.25, 0.1764], ["Si", 0.75, 0.0, 0.1764], ["Si", 0.5, 0.75, 0.1764], ["Si", 0.75, 0.5, 0.1764], ["Si", 0.125, 0.125, 0.1323], ["Si", 0.375, 0.375, 0.1323], ["Si", 0.125, 0.625, 0.1323], ["Si", 0.375, 0.875, 0.1323], ["Si", 0.625, 0.125, 0.1323], ["Si", 0.875, 0.375, 0.1323], ["Si", 0.625, 0.625, 0.1323], ["Si", 0.875, 0.875, 0.1323], ["Si", 0.0026, 0.9926, 0.0872], ["Si", 0.2537, 0.2475, 0.0885], ["Si", 0.0058, 0.4955, 0.0886], ["Si", 0.2563, 0.7474, 0.0852], ["Si", 0.504, 0.9909, 0.0899], ["Si", 0.7583, 0.2428, 0.088], ["Si", 0.5022, 0.4954, 0.0874], ["Si", 0.7597, 0.7433, 0.0879], ["Si", 0.1316, 0.3718, 0.0439], ["Si", 0.3789, 0.1162, 0.0479], ["Si", 0.1251, 0.8709, 0.0408], ["Si", 0.3866, 0.6195, 0.0396], ["Si", 0.6336, 0.371, 0.0454], ["Si", 0.8758, 0.1072, 0.0418], ["Si", 0.6314, 0.8671, 0.0463], ["Si", 0.8853, 0.6161, 0.0426], ["Si", 0.9801, 0.2631, 0.0054], ["Si", 0.2594, 0.9971, 0.0004], ["Si", 0.0318, 0.7153, 0.9971], ["Si", 0.243, 0.5071, 0.9978], ["Si", 0.5342, 0.212, 0.0088], ["Si", 0.7298, 0.9974, 0.9968], ["Si", 0.5467, 0.7204, 0.9994], ["Si", 0.7554, 0.4935, 0.9991], ["Si", 0.9363, 0.9895, 0.5903], ["O", 0.9894, 0.4159, 0.8074], ["La", 0.7736, 0.7171, 0.9209], ["O", 0.8704, 0.1541, 0.8459], ["La", 0.5986, 0.8391, 0.723], ["O", 0.9289, 0.6997, 0.6825], ["O", 0.9847, 0.9707, 0.6396], ["La", 0.7521, 0.4648, 0.7056], ["O", 0.5549, 0.3626, 0.6528], ["O", 0.3735, 0.9814, 0.7071], ["O", 0.1867, 0.3189, 0.5008], ["O", 0.9381, 0.386, 0.8898], ["Si", 0.4072, 0.8641, 0.9364], ["Si", 0.3917, 0.3458, 0.9316], ["Si", 0.992, 0.454, 0.6156], ["Si", 0.0941, 0.8437, 0.7886], ["La", 0.2186, 0.864, 0.5995], ["O", 0.6255, 0.1065, 0.9886], ["La", 0.7913, 0.7301, 0.6225], ["O", 0.8662, 0.5782, 0.7497], ["O", 0.1089, 0.7333, 0.5569], ["O", 0.6421, 0.5653, 0.8617], ["O", 0.3573, 0.4758, 0.6873], ["O", 0.0591, 0.0064, 0.5603], ["O", 0.8015, 0.8217, 0.7476], ["O", 0.3953, 0.4228, 0.5681], ["O", 0.961, 0.1602, 0.7379], ["O", 0.485, 0.4087, 0.8201], ["O", 0.1741, 0.7809, 0.8266], ["O", 0.36, 0.6758, 0.5683], ["O", 0.1437, 0.6145, 0.9809], ["O", 0.6443, 0.6439, 0.6737], ["La", 0.5723, 0.2176, 0.7861], ["O", 0.3342, 0.9953, 0.5567], ["Si", 0.604, 0.6814, 0.8293], ["O", 0.9827, 0.7512, 0.9486], ["O", 0.2163, 0.7918, 0.6816], ["O", 0.3145, 0.7539, 0.4847], ["La", 0.7572, 0.5021, 0.5227], ["O", 0.354, 0.8863, 0.9849], ["La", 0.5018, 0.7571, 0.5203], ["O", 0.9667, 0.5035, 0.4946], ["O", 0.498, 0.4153, 0.9046], ["La", 0.0596, 0.1534, 0.8131], ["O", 0.4744, 0.2019, 0.5378], ["O", 0.5683, 0.9963, 0.5722], ["O", 0.4175, 0.9993, 0.9113], ["O", 0.0205, 0.3233, 0.592], ["O", 0.9965, 0.9401, 0.8076], ["O", 0.4901, 0.9874, 0.4926], ["Si", 0.1426, 0.4363, 0.8037], ["Si", 0.2876, 0.8611, 0.7199], ["O", 0.8726, 0.5257, 0.5953], ["Si", 0.5004, 0.3518, 0.5419], ["O", 0.2199, 0.0644, 0.9541], ["O", 0.932, 0.6212, 0.867], ["O", 0.4792, 0.0792, 0.6414], ["La", 0.1225, 0.5853, 0.6926], ["La", 0.0102, 0.208, 0.5214], ["O", 0.6569, 0.6219, 0.9861], ["O", 0.6861, 0.7886, 0.8521], ["O", 0.7743, 0.2415, 0.9213], ["O", 0.0029, 0.2659, 0.9527], ["La", 0.4836, 0.5798, 0.6201], ["La", 0.0204, 0.1779, 0.6569], ["O", 0.2231, 0.0525, 0.8634], ["O", 0.2953, 0.447, 0.9518], ["O", 0.3254, 0.237, 0.9044], ["La", 0.3769, 0.892, 0.8279], ["O", 0.2006, 0.9197, 0.7597], ["Si", 0.7486, 0.2058, 0.8709], ["O", 0.6419, 0.1315, 0.4569], ["La", 0.7682, 0.9577, 0.813], ["La", 0.415, 0.5564, 0.7683], ["O", 0.5447, 0.9524, 0.7885], ["La", 0.9849, 0.818, 0.5075], ["Si", 0.5757, 0.4312, 0.8603], ["O", 0.6334, 0.6476, 0.5709], ["O", 0.9515, 0.0121, 0.4804], ["Si", 0.4568, 0.054, 0.5391], ["O", 0.395, 0.2256, 0.7006], ["O", 0.5332, 0.3905, 0.7356], ["O", 0.7865, 0.743, 0.4915], ["O", 0.6102, 0.6233, 0.4634], ["O", 0.2279, 0.1015, 0.6528], ["O", 0.7673, 0.9145, 0.9559], ["O", 0.3841, 0.7699, 0.7441], ["Si", 0.2909, 0.0911, 0.9076], ["O", 0.5376, 0.4311, 0.4979], ["O", 0.9703, 0.4242, 0.668], ["Si", 0.4552, 0.3633, 0.6915], ["O", 0.3606, 0.3784, 0.4526], ["O", 0.6174, 0.6549, 0.7778], ["O", 0.1254, 0.1464, 0.4543], ["O", 0.4556, 0.6962, 0.8344], ["O", 0.7222, 0.0743, 0.7471], ["O", 0.8603, 0.8738, 0.5711], ["Si", 0.8751, 0.3465, 0.937], ["Si", 0.9784, 0.4859, 0.855], ["O", 0.3187, 0.7896, 0.9048], ["O", 0.7968, 0.4851, 0.945], ["O", 0.6452, 0.1089, 0.8543], ["O", 0.7972, 0.2184, 0.679], ["O", 0.8119, 0.2896, 0.4869], ["O", 0.5289, 0.7822, 0.9488], ["O", 0.8631, 0.1217, 0.59], ["O", 0.1922, 0.5271, 0.7667], ["O", 0.6876, 0.3341, 0.8509], ["O", 0.6347, 0.3568, 0.5667], ["La", 0.1365, 0.694, 0.8949], ["O", 0.4588, 0.28, 0.9708], ["Si", 0.3598, 0.0998, 0.674], ["Si", 0.5355, 0.9446, 0.6222], ["Si", 0.8969, 0.7153, 0.7343], ["O", 0.4425, 0.8339, 0.6273], ["O", 0.1263, 0.6341, 0.4592], ["O", 0.8555, 0.3524, 0.9969], ["Si", 0.8145, 0.1831, 0.7309], ["La", 0.675, 0.1973, 0.6156], ["O", 0.0347, 0.7459, 0.7551], ["La", 0.2084, 0.5466, 0.5406], ["O", 0.7579, 0.2997, 0.7577], ["O", 0.6627, 0.9226, 0.6475], ["O", 0.1373, 0.5031, 0.8539], ["O", 0.1178, 0.5377, 0.6163], ["O", 0.2065, 0.3052, 0.8029]]}, "structure_after_r2scan": {"lattice_angstrom": [[10.88, 0.0, 0.0], [0.0, 10.88, 0.0], [0.0, 0.0, 30.843]], "sites_fractional": [["Si", 0.0198, 0.0491, 0.4335], ["Si", 0.2307, 0.276, 0.4472], ["Si", 0.0112, 0.5287, 0.444], ["Si", 0.2346, 0.7257, 0.4387], ["Si", 0.5252, 0.0422, 0.441], ["Si", 0.7403, 0.24, 0.4409], ["Si", 0.4752, 0.4585, 0.4423], ["Si", 0.7282, 0.7271, 0.4437], ["Si", 0.1171, 0.3876, 0.3974], ["Si", 0.3654, 0.1382, 0.4022], ["Si", 0.1255, 0.8797, 0.3994], ["Si", 0.3779, 0.6165, 0.3981], ["Si", 0.6251, 0.3735, 0.3969], ["Si", 0.8724, 0.1382, 0.3912], ["Si", 0.6252, 0.881, 0.4018], ["Si", 0.8667, 0.6254, 0.3974], ["Si", 0.0029, 0.2598, 0.3508], ["Si", 0.2547, 0.003, 0.3548], ["Si", 0.9986, 0.7523, 0.3543], ["Si", 0.2499, 0.5004, 0.3523], ["Si", 0.4967, 0.2479, 0.3536], ["Si", 0.7491, 0.9988, 0.3529], ["Si", 0.5015, 0.7515, 0.3553], ["Si", 0.7488, 0.4981, 0.3525], ["Si", 0.125, 0.125, 0.3086], ["Si", 0.375, 0.375, 0.3086], ["Si", 0.125, 0.625, 0.3086], ["Si", 0.375, 0.875, 0.3086], ["Si", 0.625, 0.125, 0.3086], ["Si", 0.875, 0.375, 0.3086], ["Si", 0.625, 0.625, 0.3086], ["Si", 0.875, 0.875, 0.3086], ["Si", 0.0, 0.0, 0.2646], ["Si", 0.25, 0.25, 0.2646], ["Si", 0.0, 0.5, 0.2646], ["Si", 0.25, 0.75, 0.2646], ["Si", 0.5, 0.0, 0.2646], ["Si", 0.75, 0.25, 0.2646], ["Si", 0.5, 0.5, 0.2646], ["Si", 0.75, 0.75, 0.2646], ["Si", 0.125, 0.375, 0.2205], ["Si", 0.375, 0.125, 0.2205], ["Si", 0.125, 0.875, 0.2205], ["Si", 0.375, 0.625, 0.2205], ["Si", 0.625, 0.375, 0.2205], ["Si", 0.875, 0.125, 0.2205], ["Si", 0.625, 0.875, 0.2205], ["Si", 0.875, 0.625, 0.2205], ["Si", 0.0, 0.25, 0.1764], ["Si", 0.25, 0.0, 0.1764], ["Si", 0.0, 0.75, 0.1764], ["Si", 0.25, 0.5, 0.1764], ["Si", 0.5, 0.25, 0.1764], ["Si", 0.75, 0.0, 0.1764], ["Si", 0.5, 0.75, 0.1764], ["Si", 0.75, 0.5, 0.1764], ["Si", 0.125, 0.125, 0.1323], ["Si", 0.375, 0.375, 0.1323], ["Si", 0.125, 0.625, 0.1323], ["Si", 0.375, 0.875, 0.1323], ["Si", 0.625, 0.125, 0.1323], ["Si", 0.875, 0.375, 0.1323], ["Si", 0.625, 0.625, 0.1323], ["Si", 0.875, 0.875, 0.1323], ["Si", 0.9985, 0.9966, 0.0869], ["Si", 0.2503, 0.2508, 0.0882], ["Si", 0.0028, 0.498, 0.0882], ["Si", 0.2535, 0.7507, 0.085], ["Si", 0.5003, 0.9944, 0.0895], ["Si", 0.7558, 0.2462, 0.0876], ["Si", 0.4998, 0.4978, 0.0871], ["Si", 0.7558, 0.7471, 0.0876], ["Si", 0.1264, 0.3737, 0.0426], ["Si", 0.376, 0.1219, 0.0472], ["Si", 0.1201, 0.8747, 0.0405], ["Si", 0.3822, 0.6232, 0.0391], ["Si", 0.6312, 0.3752, 0.0448], ["Si", 0.8716, 0.1114, 0.0406], ["Si", 0.6271, 0.8715, 0.0455], ["Si", 0.8804, 0.6197, 0.0423], ["Si", 0.9732, 0.2681, 0.003], ["Si", 0.2539, 0.0033, 0.0006], ["Si", 0.0247, 0.7203, 0.9965], ["Si", 0.2358, 0.5129, 0.9978], ["Si", 0.5306, 0.218, 0.0076], ["Si", 0.7236, 0.0027, 0.9958], ["Si", 0.5411, 0.7255, 0.9987], ["Si", 0.7501, 0.5009, 0.9977], ["Si", 0.9214, 0.012, 0.5879], ["O", 0.9696, 0.4304, 0.8047], ["La", 0.7635, 0.7259, 0.9194], ["O", 0.8504, 0.1678, 0.8427], ["La", 0.5803, 0.8497, 0.7201], ["O", 0.9151, 0.7197, 0.6811], ["O", 0.9791, 0.9914, 0.6361], ["La", 0.7369, 0.4864, 0.706], ["O", 0.5391, 0.3783, 0.6515], ["O", 0.3554, 0.0012, 0.7072], ["O", 0.1837, 0.32, 0.4968], ["O", 0.9296, 0.3953, 0.8879], ["Si", 0.4, 0.8707, 0.9359], ["Si", 0.3849, 0.3549, 0.9317], ["Si", 0.9806, 0.471, 0.6134], ["Si", 0.0797, 0.8576, 0.7895], ["La", 0.1977, 0.9058, 0.6029], ["O", 0.6199, 0.1123, 0.9864], ["La", 0.7808, 0.7488, 0.6195], ["O", 0.851, 0.5998, 0.7489], ["O", 0.1099, 0.7603, 0.559], ["O", 0.6274, 0.5798, 0.8595], ["O", 0.3415, 0.4957, 0.6847], ["O", 0.0432, 0.0323, 0.5574], ["O", 0.7857, 0.8415, 0.745], ["O", 0.3829, 0.4345, 0.5638], ["O", 0.9433, 0.1769, 0.7372], ["O", 0.4685, 0.4235, 0.8191], ["O", 0.1589, 0.7919, 0.8271], ["O", 0.3643, 0.6832, 0.5651], ["O", 0.1365, 0.6197, 0.98], ["O", 0.6327, 0.6598, 0.6712], ["La", 0.5554, 0.2379, 0.783], ["O", 0.3163, 0.0215, 0.5546], ["Si", 0.59, 0.6957, 0.827], ["O", 0.975, 0.7548, 0.9477], ["O", 0.1928, 0.8193, 0.6813], ["O", 0.3036, 0.7555, 0.4839], ["La", 0.7536, 0.5178, 0.5195], ["O", 0.3475, 0.8932, 0.9841], ["La", 0.496, 0.7706, 0.5174], ["O", 0.9666, 0.4904, 0.4929], ["O", 0.4861, 0.4282, 0.9035], ["La", 0.0443, 0.1644, 0.8137], ["O", 0.4733, 0.2149, 0.5357], ["O", 0.55, 0.0063, 0.571], ["O", 0.4091, 0.0063, 0.9106], ["O", 0.0067, 0.3384, 0.5908], ["O", 0.9804, 0.9536, 0.8079], ["O", 0.4778, 0.9992, 0.4911], ["Si", 0.1222, 0.4475, 0.7993], ["Si", 0.2695, 0.8806, 0.7199], ["O", 0.8658, 0.5457, 0.5914], ["Si", 0.4917, 0.3658, 0.539], ["O", 0.2135, 0.0725, 0.9542], ["O", 0.9206, 0.6321, 0.8664], ["O", 0.4641, 0.0961, 0.6409], ["La", 0.1103, 0.6072, 0.6894], ["La", 0.0025, 0.2315, 0.5175], ["O", 0.6514, 0.628, 0.9842], ["O", 0.6722, 0.8024, 0.8499], ["O", 0.7612, 0.2522, 0.9187], ["O", 0.993, 0.2701, 0.9498], ["La", 0.4794, 0.589, 0.6166], ["La", 0.0038, 0.1988, 0.6563], ["O", 0.2155, 0.0654, 0.8632], ["O", 0.2861, 0.4543, 0.9511], ["O", 0.32, 0.2453, 0.9045], ["La", 0.3636, 0.9057, 0.8277], ["O", 0.1876, 0.9358, 0.7616], ["Si", 0.7307, 0.2205, 0.8683], ["O", 0.6361, 0.1364, 0.4546], ["La", 0.7488, 0.9731, 0.8104], ["La", 0.3948, 0.5735, 0.7682], ["O", 0.5289, 0.9595, 0.7864], ["La", 0.9903, 0.8432, 0.5077], ["Si", 0.561, 0.4458, 0.8589], ["O", 0.6299, 0.6674, 0.5683], ["O", 0.9386, 0.0284, 0.4773], ["Si", 0.4435, 0.0686, 0.5373], ["O", 0.3819, 0.2444, 0.7007], ["O", 0.5161, 0.4139, 0.7342], ["O", 0.8127, 0.7431, 0.4873], ["O", 0.6163, 0.6445, 0.4653], ["O", 0.2149, 0.1225, 0.6516], ["O", 0.7598, 0.9215, 0.9541], ["O", 0.3652, 0.7821, 0.7407], ["Si", 0.284, 0.1001, 0.9079], ["O", 0.5303, 0.4409, 0.4942], ["O", 0.9561, 0.4449, 0.6659], ["Si", 0.4388, 0.3834, 0.6902], ["O", 0.3573, 0.3706, 0.4487], ["O", 0.6011, 0.6688, 0.7753], ["O", 0.1215, 0.149, 0.451], ["O", 0.4409, 0.709, 0.832], ["O", 0.7021, 0.094, 0.7457], ["O", 0.8492, 0.894, 0.569], ["Si", 0.8655, 0.3537, 0.935], ["Si", 0.9645, 0.4971, 0.853], ["O", 0.3102, 0.7973, 0.9043], ["O", 0.7892, 0.4938, 0.9435], ["O", 0.6248, 0.1271, 0.851], ["O", 0.7814, 0.2352, 0.6775], ["O", 0.801, 0.2997, 0.4842], ["O", 0.5213, 0.7873, 0.9479], ["O", 0.8444, 0.1406, 0.5894], ["O", 0.1726, 0.5387, 0.7626], ["O", 0.6741, 0.351, 0.8489], ["O", 0.6227, 0.3793, 0.5655], ["La", 0.1301, 0.696, 0.8953], ["O", 0.4578, 0.2904, 0.9698], ["Si", 0.3461, 0.1192, 0.6739], ["Si", 0.5173, 0.9597, 0.6215], ["Si", 0.8836, 0.7359, 0.7329], ["O", 0.4202, 0.8534, 0.6281], ["O", 0.1172, 0.6373, 0.4579], ["O", 0.8485, 0.358, 0.9942], ["Si", 0.7973, 0.2004, 0.7295], ["La", 0.6573, 0.2146, 0.6138], ["O", 0.0206, 0.7643, 0.7544], ["La", 0.204, 0.5693, 0.5404], ["O", 0.7399, 0.3179, 0.7559], ["O", 0.6458, 0.9356, 0.6458], ["O", 0.1239, 0.512, 0.8498], ["O", 0.1086, 0.552, 0.6143], ["O", 0.1846, 0.3155, 0.7972]]}, "definitions": "The barrier for holes is the channel's valence edge less the insulator's, and that for electrons is the insulator's conduction edge less the channel's. By our own rule, the glass's valence edge passes over one filled level for every 20 anions, which in oxides usually puts it 0.2 to 0.7 eV under the highest, and with nitrogen can put it further. Its conduction edge passes over up to as many empty levels that are spread over fewer than ten atoms.", "run_times": ["r²SCAN and HSE06 on the channel's crystal in our DFT code (8 atoms): 26 s on 16 vCPUs (Intel Xeon).", "melt, quench and vibrations of the glass with PET-MAD, 6 runs (99 atoms): 2,179 to 2,580 s each on 4 vCPUs (AMD EPYC).", "r²SCAN relaxation of the glass in our DFT code, 6 runs (99 atoms): 121 to 336 s each on 16 vCPUs (AMD EPYC, Intel Xeon).", "levels of the glass in our DFT code, once with HSE06 and twice with dielectric-dependent PBE0, 6 runs (99 atoms): 197 to 767 s each on 16 vCPUs (AMD EPYC, Intel Xeon).", "melt and quench of the insulator on the channel with PET-MAD, 10 runs (214 atoms): 912 to 1,301 s each on 16 vCPUs (AMD EPYC).", "r²SCAN relaxation of the stack in our DFT code, 10 runs (214 atoms): 134 to 313 s each on 16 vCPUs (AMD EPYC, Intel Xeon)."]}